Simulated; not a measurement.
{"step": "Ir(MeCp)(cod)* → Ir(cyclo[CCH2CH2CHCHCH2CH2CH])(MeCp)* + H*", "covered_by": "NH*, 6 in the cell, or 3.7 a nm²", "abbreviations": {"MeCp": "methylcyclopentadienyl, C6H7", "cod": "1,5-cyclooctadiene, C8H12"}, "face": "Ir(111)", "about": "Part of a network of reactions for the thermal atomic layer deposition of Ir on itself. The slab was cut from the crystal at rev-vdW-DF2's lattice (a = 3.859 Å), and is 11.1 Å thick, with its lowest 67% of atoms held. In rev-vdW-DF2's tests of this slab with Cl, CO and an adatom, a finer k-mesh than the energies' moved an energy of adsorption by up to 0.02 eV (1.0%), a wider cell (where the site was the same) by 0.05 eV (2.3%), and more held layers by 0.06 eV (2.9%), where the percentages are of those energies' mean size.", "method": "Plane-wave PAW DFT in our DFT code. rev-vdW-DF2 made the structures and vibrations, from starts that learned potentials proposed, and r²SCAN+rVV10, optB88-vdW and RPBE are single points on those structures. optB88-vdW is close kin to rev-vdW-DF2, so their agreement shows little. RPBE has no dispersion, so it binds large fragments too weakly, to the slab and to each other. A star marks what is adsorbed. Energies are electronic, with no zero-point energy unless they say so. PET-MAD ran with D3 dispersion. The slab is Ir150, with its lowest 100 atoms held, in a cell of 1.61 nm² by 32.5 Å, with a dipole correction. Its k-mesh is 2×2 shifted for structures and 3×3 shifted for energies, which are extrapolated from a Gaussian smearing of 0.2 eV. Each energy had a search for lower electronic states. rev-vdW-DF2's also tested for a magnet, and the other methods have spin only where it found one. In a bond or a structure the slab's atoms are marked (s) and the layer's (l), and z is from the slab's highest atom under the layer alone. Atoms count as bonded within 1.22 times the sum of their covalent radii plus 0.1 Å, and hollows of different stacking aren't told apart. Wavenumbers are with the slab held still, so by the reduced mass the stretch of a bond to one of its atoms is too low, by up to about half where that atom is much the lighter. The layer is held still too, so the stretch of a heavy atom's bond to one of its light atoms can be several times too low. The layer's copies are spectators, and whatever the equation names is added to them. Every structure has that same count, which stay whole on the slab but are arranged anew, and its energy is taken against the layer alone, as its own search arranged it, which needn't be the lowest way. What is added can squeeze the spectators into the rest of a small cell, which can cost more than on a wide face at this coverage. Only a metal atom that is added, bare or in a complex, may bond to spectators, and not if one of its ligands is their like. Any other bond to one counts as another species, and so as another step. Whether such a layer would form, or last at a process's temperature, isn't tested here. Each reactant and product is at its lowest found, in a cell of its own with the whole layer. But Ir(MeCp)(cod)* was sought by landing the free molecule, so a lower form may lie behind a barrier. A path may pass through such a form, and the values still count from the given one.", "the_layer_alone_in_rev-vdW-DF2": {"copies_by_their_bonds": {"N to 3 Ir": 6}}, "search": "The learned potential PET-MAD began 18 scans and 40 guesses with the bonds half made, tried tops in 64 further arrangements of the spectators, and refined the lowest. DFT tried 3 of its lowest paths, and a lower one may exist. Moves between sites, of the spectators too, are taken to be faster than the step.", "known_errors": ["Against 15 barriers of small molecules on Ru, Rh, Ir and NiAl, derived from measurements (three are those of functionals that match molecular beams, one of them RPBE), the mean absolute error was 0.41 eV (46% of the mean size) in rev-vdW-DF2, 0.50 (55%) in r²SCAN+rVV10, 0.35 (39%) in optB88-vdW and 0.16 (18%) in RPBE. On average rev-vdW-DF2 put the 7 from the gas 0.56 eV (77%) too low, the 5 splittings on the surface 0.29 eV (31%) too low and the 3 recombinations 0.28 eV (22%) too high. In rev-vdW-DF2, 29 differences between them of over 0.2 eV (0.87 on average) were 58% off, and 86% had the right sign. So rev-vdW-DF2 missed our pass mark (0.2 eV and 25%, with differences under 50% off and 85% right in sign). RPBE met it. Trends between faces are barely tested. No measured case had a halogen, a precursor or a large ligand, or was on Mo or a silicide.", "In all 26 whole reactions that were checked against tabulated enthalpies (of metal halides, carbonyls and RuO₄), all four methods put the way from the gaseous precursor to the film too far uphill, by a mean 1.6 to 1.9 eV a molecule (47% to 57% of the mean size). Their spread doesn't show this error, and how it's shared among the steps is unknown.", "That check is of clean faces. Among spectators only two values were checked, water's binding among O on Ru and CO's barrier to burning among O on Rh (with 0.44 of a layer, against the measured 0.5), and the mean absolute error was 0.18 eV (20% of the mean size) in rev-vdW-DF2, 0.33 (37%) in r²SCAN+rVV10, 0.18 (21%) in optB88-vdW and 0.27 (30%) in RPBE. These are too few for a pass.", "A lower arrangement may exist. A fragment that is no step's reactant has seldom had such a start.", "Of 161 random states and tops on covered faces, a search twice as long from another seed found one lower by over 0.1 eV for 29 (18%), by 1.12 eV at most, and only a higher one for 25. It found one for 1 of the 2 that had none.", "In 14 random cases with no spin in the narrower cells, VASP's r²SCAN+rVV10 gave the saddles' heights over their two ends within 0.008 eV of this program's on average (1.0% of their mean size), and 0.04 eV at worst."], "outcome": "The top is a saddle that was converged on DFT's forces, with a negative curvature along its mode. DFT relaxations from its two sides gave the structures before and after it. Those could stop at 0.05 eV/Å, so either may be a shelf and no true minimum.", "top_above_the_reactants_eV": {"covered": {"rev-vdW-DF2": 1.04, "r²SCAN+rVV10": 0.94, "optB88-vdW": 1.15, "RPBE": 1.68, "range": "0.74 eV, 62% of their mean size (0.21 eV without RPBE)"}, "clean": {"r²SCAN+rVV10": 0.13, "optB88-vdW": 0.55, "RPBE": 1.57}}, "top_above_the_free_molecule_eV": {"covered": {"rev-vdW-DF2": -0.02, "r²SCAN+rVV10": -0.38, "optB88-vdW": -0.12, "RPBE": 2.03, "range": "2.41 eV, 378% of their mean size (0.36 eV without RPBE)", "signs": "differ, but only by RPBE's"}, "clean": {"r²SCAN+rVV10": -1.52, "optB88-vdW": -0.82, "RPBE": 2.01}}, "rise_of_the_top_from_the_clean_face_eV": {"r²SCAN+rVV10": 1.14, "optB88-vdW": 0.7, "RPBE": 0.02, "signs": "too near zero to tell"}, "rates": {"about": "By transition-state theory, at kT/h over the highest in free energy of the top and the two sides, with no tunnelling, diffusion or count of equivalent paths. Where two fragments meet, a constant is per site, and is to be multiplied by both coverages. The adsorbate's atoms vibrate harmonically on a rigid slab, with imaginary modes and those under 50 cm⁻¹ raised to that, which understates the entropy of what is loosely bound. They leave out the layer's own vibrations and the entropy of its arrangements. The products apart have no energy here, so no rise to them is counted.", "°C": [200, 300, 400], "forward": {"rev-vdW-DF2_zero_point_change_to_the_top_eV": -0.19, "rev-vdW-DF2_prefactor_over_the_top_at_300_°C_per_s": "3.1e+12", "log10_rate_constant_per_s": {"rev-vdW-DF2": [3.3, 5.0, 6.2], "r²SCAN+rVV10": [4.5, 5.9, 7.0], "optB88-vdW": [2.2, 4.0, 5.4], "RPBE": [-3.4, -0.6, 1.4], "range": [7.9, 6.5, 5.6], "range_without_RPBE": [2.3, 1.9, 1.6]}}, "from_the_gas": {"about": "Of an ideal gas that is trapped at every collision, and then either leaves or takes this step, on 15 sites a nm². It assumes a free way to where the path begins, which may be a ready hole in the layer, so the real chance may be orders of magnitude lower.", "collisions_per_site_and_s_at_10_Pa": [4100.0, 3800.0, 3500.0], "log10_chance_per_collision_if_the_way_in_is_free": {"rev-vdW-DF2": [-3.8, -4.0, -4.1], "r²SCAN+rVV10": [-0.3, -0.9, -1.4], "optB88-vdW": [-2.8, -3.1, -3.3], "RPBE": [-25.7, -22.0, -19.4], "range": [25.4, 21.1, 18.0], "range_without_RPBE": [3.5, 3.1, 2.7]}}}, "in_rev-vdW-DF2": {"apart": {"Ir(MeCp)(cod)*": "no bond to the slab"}, "along_the_path": {"before": {"eV_against_the_top_on_the_structures_mesh": -0.75, "parting_C25–H26_Å": 1.12, "bonded": "no bond to the slab"}, "top": {"eV_against_the_top_on_the_structures_mesh": 0.0, "parting_C25–H26_Å": 1.71, "bonded": "C to 1 Ir; H to 1 Ir"}, "after": {"eV_against_the_top_on_the_structures_mesh": -0.25, "parting_C25–H26_Å": 2.48, "bonded": "C to 1 Ir; H to 3 Ir"}}, "at_the_top": {"bonds_to_the_slab_Å": {"C25–Ir(s)": [2.21], "H26–Ir(s)": [1.64]}, "own_bonds_Å": {"Ir1–C6": 2.24, "C2–C6": 1.5, "Ir1–C7": 2.24, "C6–C7": 1.43, "Ir1–C9": 2.31, "C7–C9": 1.44, "Ir1–C11": 2.31, "C9–C11": 1.42, "Ir1–C13": 2.22, "C6–C13": 1.44, "C11–C13": 1.44, "Ir1–C15": 2.12, "Ir1–C17": 2.13, "C15–C17": 1.44, "C17–C19": 1.52, "C19–C22": 1.54, "Ir1–C25": 2.21, "C22–C25": 1.52, "Ir1–C27": 2.11, "C25–C27": 1.44, "C27–C29": 1.53, "C15–C32": 1.52, "C29–C32": 1.53}, "bader_charge_e": 0.04, "bader_charges_e": {"Ir1": 0.53, "C2": 0.05, "C6": -0.06, "C7": -0.13, "C9": -0.11, "C11": -0.1, "C13": -0.12, "C15": -0.08, "C17": -0.1, "C19": 0.05, "C22": 0.04, "C25": -0.21, "C27": -0.09, "C29": 0.06, "C32": 0.06}, "work_function_eV": {"the_layer_alone": 4.24, "with_it": 3.71}, "wavenumbers_cm-1": "744i 27 33 42 52 72 89 113 130 157 177 183 198 213 261 289 290 295 328 345 352 389 394 412 442 497 534 569 579 611 614 678 690 776 786 797 815 824 835 846 856 877 892 901 907 925 959 962 973 989 998 1003 1021 1028 1048 1049 1070 1127 1153 1160 1185 1209 1211 1215 1234 1265 1273 1294 1307 1318 1333 1341 1359 1362 1377 1378 1407 1426 1430 1433 1445 1458 1461 1836 2647 2808 2892 2929 2936 2944 2947 2949 2970 2983 2985 2995 3011 3016 3053 3103 3117 3143", "to_the_nearest_spectators_Å": ["H31–H(l) 1.92", "H10–H(l) 2.33", "H4–H(l) 2.61"], "structure_Å": "Ir1 0.00 0.00 4.07; C2 -2.90 1.48 4.85; H3 -2.49 1.98 5.74; H4 -2.81 2.17 3.99; H5 -3.97 1.30 5.02; C6 -2.18 0.20 4.57; C7 -2.05 -0.44 3.29; H8 -2.45 -0.05 2.35; C9 -1.42 -1.72 3.46; H10 -1.19 -2.41 2.66; C11 -1.11 -1.88 4.84; H12 -0.61 -2.72 5.30; C13 -1.55 -0.68 5.52; H14 -1.46 -0.49 6.58; C15 1.03 1.08 5.57; H16 0.54 0.97 6.54; C17 1.84 -0.03 5.15; H18 1.87 -0.89 5.83; C19 3.09 0.14 4.29; H20 3.56 1.12 4.48; H21 3.84 -0.61 4.58; C22 2.76 -0.05 2.80; H23 2.83 -1.12 2.56; H24 3.54 0.44 2.16; C25 1.37 0.42 2.39; H26 0.31 -0.55 1.47; C27 0.74 1.61 2.92; H28 -0.08 2.02 2.30; C29 1.52 2.67 3.69; H30 1.22 3.67 3.33; H31 2.59 2.58 3.46; C32 1.28 2.53 5.19; H33 2.13 2.95 5.78; H34 0.39 3.11 5.48; Ir(s) 1.13 0.14 0.22; H(l) 3.88 3.26 2.21; H(l) -2.99 -3.82 2.23; H(l) -4.34 3.27 2.20"}}, "notes": ["Ir(MeCp)(cod)* is bound differently on the clean face (C to 1 Ir), so the two faces' values are of unlike states.", "The clean face's top is no saddle.", "In RPBE the reactant lies above the free molecule at this structure, so barriers and rates from that state mean little there."], "doubts": ["The barrier to getting through the layer from the gas has no estimate here, and may be what limits this step."], "run_times": ["a search for a fragment's layers with the learned potential PET-MAD (200 atoms): 5,851 s on 16 vCPUs (AMD EPYC).", "anneals by molecular dynamics, and relaxations with a learned potential, and not DFT (162 atoms): 202 s on one shared H100.", "relaxations with a learned potential, and not DFT (162 atoms): 1 s on one shared H100.", "rev-vdW-DF2 relaxation of a slab in our DFT code, 5 runs (162 atoms): 219 to 295 s each on 16 vCPUs (AMD EPYC, Intel Xeon).", "a run of our DFT code that needed more memory, 3 runs (162 to 196 atoms): 325 to 349 s each on 16 vCPUs (AMD EPYC).", "rev-vdW-DF2 single point on a slab in our DFT code, with a search for lower electronic states, 3 runs (162 to 196 atoms): 862 to 917 s each on 32 vCPUs (AMD EPYC).", "a search for a fragment's poses with the learned potential PET-MAD (184 atoms): 1,918 s on 16 vCPUs (AMD EPYC).", "a search for a step's saddles with the learned potential PET-MAD, 2 runs (184 to 196 atoms): 1,335 to 1,709 s each on 16 vCPUs (AMD EPYC, Intel Xeon).", "a search for a fragment's poses among spectators with the learned potential PET-MAD (196 atoms): 1,055 s on 16 vCPUs (Intel Xeon).", "rev-vdW-DF2 search for a saddle and its ends in our DFT code, with the learned potential PET-MAD choosing the steps (196 atoms): 6,886 s on 16 vCPUs (Intel Xeon).", "r²SCAN+rVV10 single point on a slab in our DFT code, with a search for lower electronic states, 2 runs (162 to 196 atoms): 1,064 to 1,297 s each on 16 vCPUs (AMD EPYC, Intel Xeon).", "optB88-vdW single point on a slab in our DFT code, with a search for lower electronic states, 2 runs (162 to 196 atoms): 295 to 371 s each on 16 vCPUs (AMD EPYC).", "RPBE single point on a slab in our DFT code, with a search for lower electronic states, 2 runs (162 to 196 atoms): 234 to 247 s each on 16 vCPUs (AMD EPYC).", "rev-vdW-DF2 single point on a slab in our DFT code, with a search for lower electronic states (162 atoms): 137 s on 16 vCPUs (AMD EPYC).", "rev-vdW-DF2 force constants of an adsorbate by finite differences in our DFT code, 6 runs (196 atoms): 2,031 to 7,762 s each on 16 vCPUs (AMD EPYC, Intel Xeon)."]}